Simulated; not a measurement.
{"formula": "Sr2MnGaSe5", "space_group": "Cmc2_1", "property": "band gap", "method": {"name": "HSE06, without phonons or spin–orbit coupling", "program": "dft", "known_error": "In our tests HSE06 and r²SCAN disagreed on which magnets are half-metals, as on Co₂MnSi and Co₂FeSi, and we have no test of one spin's gap against measurement."}, "notes": ["HSE06 exaggerates a metal's splitting of the spins, and can make a half-metal of one that really has no such gap, or no moments.", "The calculation keeps the crystal's symmetry, so it could miss a gap that needs orbitals or charges to order, or atoms to pair.", "The remaining notes are on the crystal's structure and ground state.", "Without a U, r²SCAN+rVV10 can turn an insulating sulfide or selenide with moments into a metal, as r²SCAN did GaV₄S₈ in our tests, though most such metals had no gap in HSE06 either.", "r²SCAN+rVV10 can give a metal moments that are too large, or that the real one lacks, and can choose the wrong order."], "structure": {"cell": {"a": 3.994, "b": 17.809, "c": 12.631}, "sites": [["Sr", "4a", 0, 0.1184, 0], ["Sr", "4a", 0, 0.1327, 0.3672], ["Mn", "4a", 0, 0.2096, 0.6576], ["Ga", "4a", 0, 0.4372, 0.2512], ["Se", "4a", 0, 0.0555, 0.6393], ["Se", "4a", 0, 0.2887, 0.0251], ["Se", "4a", 0, 0.3068, 0.3066], ["Se", "4a", 0, 0.3504, 0.6794], ["Se", "4a", 0, 0.497, 0.9113]], "relaxed_in": "r²SCAN+rVV10", "starting_structure": "a calculated one from the Alexandria database"}, "values": {"band_gap_eV": 0.0, "gap_of_one_spin_eV": 2.12}, "ground_state": {"method": "r²SCAN+rVV10", "program": "dft", "energy_above_hull_meV_per_atom": 61, "band_gap_eV": 0.0, "magnetic_order": "ferromagnetic"}, "notes_on_the_results": {"notes": ["It is a half-metal in HSE06: the minority spin has a gap of 2.12 eV, with the Fermi level about 0.4 eV above the gap's lower edge.", "In r²SCAN+rVV10 it is a half-metal too."]}, "run_times": {"this_property": ["HSE06 single point with band energies, 2 runs (18 atoms, 60 k-points, bands at 10 k-points, spin-polarised): 2.5 to 3.1 min each on 32 vCPUs (AMD EPYC).", "PBEsol+U single point, 2 runs (18 atoms, 10 k-points, spin-polarised): 19 s each on 4 vCPUs (AMD EPYC).", "PBEsol+U search for the lowest filling of the orbitals (18 atoms, 10 k-points, spin-polarised, light settings): 36 s on 4 vCPUs (AMD EPYC).", "Together these used 3.1 vCPU-hours."]}}